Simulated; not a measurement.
{"material": "amorphous SiO₂/largely crystalline HfO₂ with an oxide layer of 75% Zr and 25% Ga", "family": "dipole layers between amorphous silica and largely crystalline hafnia", "design": {"dopant": "Ga", "codopant": "Zr", "share": 75}, "added_cations_1e14_per_cm2": {"Ga": 1.81, "Zr": 5.44}, "method": "Learned potentials made this structure. NEP89 quenched the two films, and PET-MAD relaxed them, and then, with every mass set to 25 u, melted the middle of the stack at 5000 K, held it at 3200 K for 4.5 ps, cooled it to 1400 K in 9 ps and then to 100 K, and relaxed it. r²SCAN at 500 eV (PAW, Γ point, dipole correction) then relaxed it for up to 12 steps, towards 0.12 eV/Å. Atoms tagged 0 stayed where the potentials put them, and those tagged 2 moved as one body. The undoped stacks' and crystalline oxides' values were calculated beforehand in the DFT code, with the same PAW files. A threshold shift is the vacuum step of a blank, which is the same stack with a layer of HfO₂, less this stack's.", "check_against_measurements": "This method missed its check: for six elements, differences between mean shifts were 0.32 V off, where 0.25 was allowed and predicting no change gives 0.44. That supports a large change's direction, and not its size. The other quantities are unchecked. No measured shift was compared for Ga. No measured shift was compared for Zr.", "limits": "There is no silicon channel, gate metal or fixed charge, and the layer was put at the interface by hand. The potentials have no explicit long-range electrostatics. PET-MAD's energies favour large dipoles more than r²SCAN's do, so it probably exaggerates differences between layers. The slab's free faces can set its gap. The melt's height is fixed by an assumed volume for each oxide, which the added thickness mostly repeats.", "note": "This is one small glass. Its step scatters from glass to glass by 0.6 to 1.2 V, depending on the layer, so only the mean of many is a prediction. A state's shares are as the DFT code divides it among the atoms, and another division would give other shares.", "zero_of_the_shifts": "The blank only adds HfO₂ to HfO₂, which should shift nothing, yet its vacuum step lies 0.26 ± 0.05 V from that of the stack with no layer, for an unknown cause. So the zero of these shifts is unsure by about that much, and those from the blank were mostly more negative than the measured ones. This layer's mean shift is negative from the blank and positive from the stack with no layer, so the calculation doesn't show which way it moves a threshold.", "threshold_shift_of_all_cells_V": {"mean": -0.152, "standard_error": 0.068, "cells": 128, "mean_from_the_stack_with_no_layer": 0.113}, "r2SCAN": {"vacuum_step_hafnia_less_silica_eV": -1.267, "slab_gap_eV": 4.278, "highest_filled_state_shares": {"Si": 0.0, "O": 0.95, "Hf": 0.04, "Ga": 0.0, "Zr": 0.0}, "lowest_empty_state_shares": {"Si": 0.01, "O": 0.32, "Hf": 0.06, "Ga": 0.01, "Zr": 0.6}, "threshold_shift_V": 0.646, "largest_force_left_eV_per_angstrom": 0.101, "dopants": {"Ga": {"effective_coordination_number": 4.03, "oxygen_bond_angstrom": 1.861, "share_of_its_oxygens_on_Si": 0.29, "share_of_its_oxygens_on_Hf": 0.71}, "Zr": {"effective_coordination_number": 5.37, "oxygen_bond_angstrom": 2.09, "share_of_its_oxygens_on_Si": 0.48, "share_of_its_oxygens_on_Hf": 0.52}}, "Si_O_Si_bridges": 40, "oxygens_on_one_Si": 16, "O_O_bonds": 0}, "structure_from_the_learned_potentials": {"cell_angstrom": [10.5, 10.5, 29.0], "elements": "Si O O Si Si O O O O Si O O O Si O Si O Si O O O O Si O Si Si Si Si O O Si O O O Si Si Si Si O O O O Si O O O Si O O O O O O O O Si O O O O O O O O O Si O Si O Si O Si O O O Hf O O Hf O Hf Hf Hf O O Hf Hf O Hf O O O Hf O Hf O O O O O Hf Hf O O Hf O Hf O O O O O O Hf Hf O O Hf O O O O O Hf O Hf O O O Hf O Hf O O O Hf Hf O O Hf O O O O O Ga O O O O O Zr Zr Zr Zr Zr O O O Ga O O O O O Zr O", "tags": "01111010111010101101110001110011001101001000010100111111110111100010000121221121212121122221121111212221221111211112212212112222221221121211212111111111111111111111111", "positions_angstrom": [[6.169, 8.598, 8.397], [8.717, 1.123, 12.344], [9.81, 3.122, 9.772], [7.97, 0.913, 10.94], [6.837, 3.46, 11.532], [3.147, 6.063, 6.638], [0.97, 7.643, 11.248], [7.966, 6.501, 5.895], [5.46, 8.02, 9.704], [6.198, 9.399, 12.24], [1.71, 1.259, 16.734], [3.481, 0.656, 8.058], [5.973, 4.727, 10.982], [1.668, 5.991, 7.328], [5.771, 10.364, 13.485], [1.436, 3.488, 6.029], [0.858, 1.269, 13.805], [2.209, 0.982, 13.018], [7.749, 8.847, 8.589], [8.894, 7.748, 10.67], [4.732, 1.41, 10.077], [1.039, 3.743, 15.596], [9.06, 3.06, 6.375], [9.16, 4.525, 7.019], [2.323, 1.757, 8.246], [9.776, 3.939, 11.194], [4.547, 5.079, 11.681], [1.45, 7.94, 9.704], [2.502, 4.258, 5.016], [5.231, 5.897, 5.238], [9.101, 8.099, 9.099], [8.295, 4.02, 11.904], [0.892, 1.212, 8.767], [1.892, 6.64, 8.808], [4.171, 7.943, 10.648], [0.715, 2.526, 16.612], [6.396, 6.218, 6.382], [4.809, 6.258, 14.635], [6.425, 4.864, 7.319], [9.197, 1.808, 7.408], [7.166, 8.288, 12.826], [5.918, 7.503, 7.238], [6.14, 3.351, 6.742], [2.119, 2.193, 6.693], [5.834, 2.175, 7.812], [2.794, 2.898, 9.28], [3.899, 4.96, 5.666], [2.886, 8.671, 9.972], [10.445, 3.09, 5.434], [4.702, 3.563, 5.993], [8.796, 6.936, 15.866], [2.462, 1.448, 11.497], [10.153, 5.493, 11.0], [0.148, 3.287, 12.356], [3.876, 6.389, 10.996], [3.499, 2.361, 10.638], [3.698, 3.714, 11.514], [9.015, 0.61, 9.735], [7.493, 2.953, 5.86], [6.71, 4.972, 17.272], [4.682, 8.774, 11.969], [0.163, 8.695, 9.01], [9.826, 7.311, 13.16], [9.209, 6.753, 8.226], [0.376, 6.528, 6.408], [5.028, 0.92, 8.476], [6.872, 10.207, 11.024], [9.854, 1.72, 8.891], [5.696, 10.062, 7.976], [9.309, 6.097, 6.778], [1.32, 4.409, 7.389], [9.996, 6.984, 11.587], [7.386, 10.06, 22.166], [1.217, 8.497, 18.017], [2.132, 2.325, 23.932], [5.636, 3.696, 22.456], [5.658, 2.763, 20.238], [6.641, 7.854, 17.948], [3.888, 6.28, 23.559], [2.218, 8.83, 20.332], [2.136, 3.695, 22.459], [5.728, 9.721, 17.497], [9.135, 8.947, 22.459], [6.028, 2.867, 12.802], [5.638, 5.135, 23.983], [7.461, 1.615, 19.846], [0.359, 7.717, 19.74], [7.384, 7.535, 21.975], [0.388, 6.282, 23.559], [0.383, 7.534, 21.975], [9.136, 7.576, 23.932], [3.87, 8.7, 17.855], [2.392, 10.314, 17.883], [5.637, 10.385, 23.982], [2.134, 4.828, 18.735], [3.937, 7.641, 14.71], [2.233, 9.227, 15.695], [4.746, 0.162, 15.915], [2.133, 7.575, 23.934], [1.172, 6.902, 15.043], [2.135, 8.946, 22.46], [7.387, 6.281, 23.558], [3.88, 7.534, 21.976], [9.204, 4.638, 17.197], [0.386, 1.032, 23.557], [0.386, 10.059, 22.169], [0.329, 2.144, 19.906], [5.523, 8.482, 20.309], [2.163, 3.457, 20.337], [7.659, 1.787, 14.767], [0.382, 2.283, 21.973], [6.331, 6.649, 14.984], [6.972, 9.308, 15.91], [10.301, 5.393, 15.692], [7.419, 7.689, 19.841], [9.136, 10.385, 23.982], [3.879, 2.283, 21.973], [8.237, 4.759, 18.987], [0.387, 4.811, 22.17], [2.136, 10.384, 23.983], [1.815, 6.28, 20.064], [5.633, 2.326, 23.928], [3.604, 6.243, 18.305], [3.709, 7.63, 19.811], [2.138, 5.133, 23.984], [3.886, 1.032, 23.557], [9.133, 2.326, 23.928], [3.886, 4.81, 22.169], [5.633, 7.576, 23.931], [9.136, 3.697, 22.457], [9.716, 2.032, 16.188], [7.386, 1.033, 23.555], [3.885, 10.059, 22.169], [9.162, 8.733, 20.366], [4.207, 0.641, 18.515], [5.635, 8.947, 22.458], [3.831, 2.17, 19.742], [7.381, 2.286, 21.972], [7.686, 2.782, 18.27], [7.94, 3.19, 16.258], [9.137, 5.135, 23.982], [6.83, 0.052, 18.886], [7.387, 4.812, 22.167], [9.332, 0.956, 19.873], [9.742, 9.542, 14.654], [4.954, 4.318, 17.03], [4.683, 5.455, 13.254], [8.972, 4.14, 14.702], [6.809, 5.836, 19.809], [0.753, 3.193, 18.161], [9.203, 3.612, 20.333], [3.914, 9.681, 14.417], [2.527, 7.29, 16.629], [9.614, 2.26, 13.773], [0.806, 8.645, 14.076], [5.692, 1.768, 14.396], [3.563, 1.282, 13.877], [4.068, 5.478, 15.871], [7.154, 2.258, 10.495], [7.131, 6.657, 16.654], [5.753, 3.013, 15.982], [1.176, 5.86, 17.303], [1.884, 0.937, 19.507], [9.281, 6.515, 19.193], [2.244, 9.789, 13.066], [8.089, 8.415, 14.594], [3.771, 3.599, 18.245]]}, "structure_after_r2SCAN": {"cell_angstrom": [10.5, 10.5, 29.0], "elements": "Si O O Si Si O O O O Si O O O Si O Si O Si O O O O Si O Si Si Si Si O O Si O O O Si Si Si Si O O O O Si O O O Si O O O O O O O O Si O O O O O O O O O Si O Si O Si O Si O O O Hf O O Hf O Hf Hf Hf O O Hf Hf O Hf O O O Hf O Hf O O O O O Hf Hf O O Hf O Hf O O O O O O Hf Hf O O Hf O O O O O Hf O Hf O O O Hf O Hf O O O Hf Hf O O Hf O O O O O Ga O O O O O Zr Zr Zr Zr Zr O O O Ga O O O O O Zr O", "tags": "01111010111010101101110001110011001101001000010100111111110111100010000121221121212121122221121111212221221111211112212212112222221221121211212111111111111111111111111", "positions_angstrom": [[6.169, 8.598, 8.397], [8.886, 0.864, 12.324], [9.792, 3.092, 9.775], [8.068, 0.737, 10.958], [6.921, 3.294, 11.627], [3.147, 6.063, 6.638], [1.033, 7.55, 11.24], [7.966, 6.501, 5.895], [5.485, 7.974, 9.693], [6.382, 9.153, 12.276], [2.015, 0.804, 16.723], [3.481, 0.656, 8.058], [6.051, 4.521, 10.995], [1.668, 5.991, 7.328], [6.015, 10.096, 13.548], [1.436, 3.488, 6.029], [1.065, 0.948, 13.798], [2.443, 0.662, 13.065], [7.749, 8.847, 8.589], [8.969, 7.644, 10.674], [4.796, 1.359, 10.075], [1.356, 3.295, 15.618], [9.06, 3.06, 6.375], [9.16, 4.525, 7.019], [2.323, 1.757, 8.246], [9.835, 3.816, 11.244], [4.639, 4.937, 11.676], [1.489, 7.927, 9.723], [2.502, 4.258, 5.016], [5.231, 5.897, 5.238], [9.115, 8.09, 9.114], [8.37, 3.892, 11.974], [0.892, 1.212, 8.767], [1.892, 6.64, 8.808], [4.239, 7.83, 10.683], [1.013, 2.065, 16.614], [6.396, 6.218, 6.382], [5.148, 5.928, 14.669], [6.425, 4.864, 7.319], [9.197, 1.808, 7.408], [7.317, 8.001, 12.833], [5.918, 7.503, 7.238], [6.14, 3.351, 6.742], [2.119, 2.193, 6.693], [5.834, 2.175, 7.812], [2.803, 2.826, 9.353], [3.899, 4.96, 5.666], [2.95, 8.597, 10.044], [10.445, 3.09, 5.434], [4.702, 3.563, 5.993], [9.159, 6.531, 15.851], [2.638, 1.232, 11.567], [10.245, 5.362, 11.054], [0.236, 3.057, 12.319], [3.978, 6.258, 10.99], [3.546, 2.247, 10.682], [3.752, 3.59, 11.567], [9.054, 0.542, 9.685], [7.493, 2.953, 5.86], [7.085, 4.549, 17.301], [4.834, 8.575, 12.03], [0.19, 8.685, 9.045], [9.983, 7.128, 13.168], [9.209, 6.753, 8.226], [0.376, 6.528, 6.408], [5.028, 0.92, 8.476], [7.0, 10.001, 11.056], [9.854, 1.72, 8.891], [5.696, 10.062, 7.976], [9.309, 6.097, 6.778], [1.32, 4.409, 7.389], [10.084, 6.868, 11.578], [7.822, 9.447, 22.189], [1.649, 8.002, 18.046], [2.568, 1.711, 23.955], [6.072, 3.083, 22.479], [6.077, 2.239, 20.274], [7.076, 7.394, 17.978], [4.324, 5.666, 23.582], [2.655, 8.245, 20.371], [2.572, 3.081, 22.482], [6.089, 9.239, 17.52], [9.571, 8.333, 22.482], [6.146, 2.704, 12.921], [6.074, 4.521, 24.006], [7.894, 1.113, 19.838], [0.796, 7.19, 19.769], [7.82, 6.921, 21.998], [0.824, 5.668, 23.582], [0.819, 6.92, 21.998], [9.572, 6.962, 23.955], [4.267, 8.167, 17.869], [2.807, 9.847, 17.815], [6.073, 9.771, 24.005], [2.519, 4.287, 18.744], [4.34, 7.331, 14.86], [2.54, 8.828, 15.752], [4.992, -0.23, 16.004], [2.569, 6.961, 23.957], [1.472, 6.533, 15.063], [2.571, 8.332, 22.483], [7.823, 5.668, 23.581], [4.316, 6.92, 21.999], [9.559, 4.221, 17.226], [0.822, 0.418, 23.58], [0.822, 9.445, 22.192], [0.744, 1.594, 19.919], [5.951, 7.937, 20.336], [2.58, 2.895, 20.351], [7.898, 1.48, 14.751], [0.818, 1.669, 21.996], [6.709, 6.179, 14.976], [7.204, 8.836, 15.877], [10.667, 4.969, 15.739], [7.848, 7.156, 19.869], [9.572, 9.771, 24.005], [4.315, 1.669, 21.996], [8.657, 4.247, 19.043], [0.823, 4.197, 22.192], [2.572, 9.77, 24.006], [2.235, 5.727, 20.062], [6.069, 1.712, 23.951], [4.053, 5.67, 18.326], [4.148, 7.077, 19.824], [2.574, 4.52, 24.007], [4.322, 0.418, 23.58], [9.569, 1.712, 23.951], [4.322, 4.196, 22.192], [6.069, 6.962, 23.953], [9.572, 3.083, 22.48], [9.997, 1.622, 16.2], [7.822, 0.419, 23.578], [4.321, 9.445, 22.192], [9.603, 8.19, 20.386], [4.607, 0.111, 18.558], [6.071, 8.333, 22.481], [4.256, 1.646, 19.762], [7.817, 1.672, 21.995], [8.065, 2.319, 18.289], [8.245, 2.803, 16.292], [9.573, 4.521, 24.005], [7.23, -0.424, 18.872], [7.823, 4.198, 22.19], [9.745, 0.421, 19.844], [9.977, 9.172, 14.806], [5.287, 3.993, 17.12], [4.855, 5.308, 13.232], [9.287, 3.77, 14.735], [7.216, 5.316, 19.834], [1.093, 2.705, 18.184], [9.61, 3.048, 20.359], [4.186, 9.35, 14.464], [2.892, 6.838, 16.649], [9.832, 1.942, 13.764], [1.048, 8.333, 14.195], [5.912, 1.489, 14.456], [3.791, 0.949, 13.939], [4.412, 5.088, 15.868], [7.224, 2.082, 10.602], [7.532, 6.212, 16.659], [6.045, 2.641, 16.078], [1.593, 5.372, 17.308], [2.269, 0.391, 19.465], [9.723, 5.969, 19.257], [2.47, 9.472, 13.134], [8.358, 7.985, 14.564], [4.161, 3.078, 18.274]]}, "run_times": ["melt and quench of 2 cells with the learned potential PET-MAD, 64 runs (167 atoms): 3,161 to 8,061 s each on 4 vCPUs (AMD EPYC).", "r²SCAN relaxation, 128 runs (167 atoms): 102 to 1,540 s each on 16 vCPUs (AMD EPYC, Intel Xeon).", "HSE06 single point, 4 runs (167 atoms): 429 to 644 s each on 16 vCPUs (AMD EPYC)."]}